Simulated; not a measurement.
{"formula": "MgO", "space_group": "Fm-3m", "property": "a structure, formation energy and energy above competing phases from up to four learned potentials", "method": {"name": "a look by learned potentials, starting from the crystal as relaxed in r²SCAN", "program": "UPET 0.3.1; MACE 0.3.16; ASE 3.30", "run_in": "the learned potential PET-MAD", "as_run": ["Learned potentials relaxed the crystal again, with its symmetry kept, so the structure and all values here come from their relaxations and not from DFT's. They give no moments and no gap. This is PET-MAD's structure."], "in_general": "Up to four learned potentials, and not DFT, relax the crystal, its elements and its likeliest competing phases: PET-MAD 1.6 and PET-OMATPES, which learned r²SCAN, and PET-OMat and MACE-MPA-0, which learned PBE. The first that suits it gives the values. None has dispersion or tells magnetic orders apart. For nine in ten dense, nonmagnetic crystals, volume was within 1% of r²SCAN's, and energy above competing phases within 25 meV per atom. ASE relaxes each structure, and our own scripts compare their energies. A gas is taken as a solid, with a fixed correction to r²SCAN's gas in the potentials that learned that functional."}, "notes": ["potential | learned from | space group | volume (Å³ per atom) | formation energy (eV per atom) | height above the lowest mixture (meV per atom) | height above the formula's lowest other listed structure (meV per atom)", "Fixed settings of the potentials' relaxations of a crystal and its competing phases, unless a run says otherwise: BFGS moves the atoms and the cell together, in steps of up to 0.15 Å, until the forces are under 0.003 eV/Å or ten energies in a row lie within 0.04 meV per atom. It stops after 300 steps, or fewer in a cell of over 20 atoms, and has then settled only if its energy moved by under 2 meV per atom in the last fifth of those steps."], "structure": {"cell": {"a": 4.204}, "sites": [["Mg", "4a", 0, 0, 0], ["O", "4b", 0.5, 0.5, 0.5]], "relaxed_in": "r²SCAN", "starting_structure": "a measured one from the Crystallography Open Database"}, "values": {"volume_in_a_learned_potential_at_its_own_relaxed_structure_in_Å³_per_atom": 9.28, "formation_energy_in_a_learned_potential_at_its_own_relaxed_structures_in_eV_per_atom": -2.985, "energy_above_competing_phases_in_a_learned_potential_at_its_own_relaxed_structures_in_meV_per_atom": -1579}, "notes_on_the_results": {"notes": ["Learned potentials relaxed the crystal again, with its symmetry kept, so the structure and all values here come from their relaxations and not from DFT's. They give no moments and no gap. This is PET-MAD's structure.", "Relaxed MgO: space group Fm-3m, 2 atoms in the primitive cell, 9.28 Å³ per atom, 3.61 g/cm³", "{\"group\": \"Fm-3m\", \"cell\": {\"a\": 4.203}, \"sites\": [[\"Mg\", \"4a\", 0, 0, 0], [\"O\", \"4b\", 0.5, 0.5, 0.5]]}", "Neighbours: Mg has 6 O at 2.10 Å [MgO₆ octahedron]. O has 6 Mg at 2.10 Å. The shortest Mg–Mg distance is 2.97 Å.", "PET-MAD | r²SCAN | Fm-3m | 9.28 | −2.985 | −1579 | −43", "PET-OMATPES | r²SCAN | Fm-3m | 9.27 | −2.974 | −1575 | −43", "PET-OMat | PBE | Fm-3m | 9.64 | −2.698 | −1426 | −38", "MACE-MPA-0 | PBE | Fm-3m | 9.64 | −2.657 | −1455 | −39", "Each potential's energies are on its own scale. It relaxed the elements too, and the listed phases that were likeliest to compete: one compound of another formula and one other structure of this formula. In PET-MAD the energy above these competing phases is −1579 meV per atom, which is the height above the mixture.", "In each potential, the lowest mixture is 75% MgO₂ (from the Materials Project, space group Pa-3) and 25% elemental Mg (space group P6_3/mmc), by atoms. In each potential, the formula's lowest other listed structure is MgO (from the Materials Project, space group P6_3/mmc).", "Relaxing the crystal took 2 steps in PET-MAD, 2 steps in PET-OMATPES (from PET-MAD's result), 2 steps in PET-OMat and 3 steps in MACE-MPA-0."]}, "run_times": {"this_calculation": ["The learned potentials MACE-MPA-0, PET-MAD, PET-OMat and PET-OMATPES, relaxation in each, 7 runs: from 15 s (2 atoms) to 48 s (8 atoms) on 4 vCPUs (AMD EPYC), summing to 3.3 min."]}}